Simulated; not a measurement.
{"formula": "SrLaCuSbO6", "space_group": "Pc", "property": "magnetic ground state among collinear orders", "method": {"name": "r²SCAN", "program": "dft", "known_error": "On insulators without a U in our tests, it told rightly whether a magnet has a net moment or is an antiferromagnet in 124 of 135, missed measured ordered moments by 0.4 μB on average, and gave an order to 9 of 22 that really have none. Its competing phases and elements may have used one too. Put on one zero, their energies agreed within 0.13 meV per atom in nine of ten, but about one magnetic run in fifty ended in another state."}, "notes": ["The moments are spins alone, and a site's is that within a sphere whose radius is about 0.4 of its atom's shortest bond.", "A label such as O1 counts that element's sites, in the structure's order.", "The values with spin–orbit coupling rest on a further run, with no atom moved and the spins started along c. All the others leave it out."], "caution": "Some of these results are doubtful; see the notes after them.", "structure": {"cell": {"a": 5.488, "b": 5.5, "c": 10.092, "beta": 122.23}, "sites": [["Sr", "2a", 0, 0.224, 0], ["La", "2a", 0.4642, 0.2813, 0.495], ["Cu", "2a", 0.238, 0.2484, 0.7496], ["Sb", "2a", 0.7344, 0.2496, 0.2478], ["O", "2a", 0.0073, 0.4743, 0.7945], ["O", "2a", 0.0647, 0.034, 0.292], ["O", "2a", 0.4164, 0.4755, 0.2073], ["O", "2a", 0.475, 0.0363, 0.7016], ["O", "2a", 0.5781, 0.2673, 0.0226], ["O", "2a", 0.8741, 0.2394, 0.4723]], "relaxed_in": "r²SCAN", "starting_structure": "a calculated one from the Materials Project"}, "values": {"magnetic_order": "antiferromagnetic", "kind_of_order_is_decided_in_this_method": true, "net_moment_μB_per_formula_unit": 0.0, "site_moments_μB": {"Cu": [0.67, -0.67], "O1": [0.05, -0.05], "O2": [0.05, -0.05], "O3": [0.06, -0.06], "O4": [0.05, -0.05]}, "with_spin_orbit": {"sizes_of_spin_moments_μB": {"Cu": 0.67}}, "without_it_on_the_same_k_points": {"sizes_of_spin_moments_μB": {"Cu": 0.67}}, "list_of_orders": [{"order": "the ground state's order (spins opposed in all of the Cu–Cu pairs at 5.49 Å, all at 5.51 Å and half at 5.74 Å)", "energy_meV_per_magnetic_atom": -9.7}, {"order": "spins opposed in all of the Cu–Cu pairs at 5.49 Å, all at 5.51 Å and all at 5.74 Å", "energy_meV_per_magnetic_atom": -9.6}, {"order": "spins opposed in all of the Cu–Cu pairs at 5.49 Å, all at 5.51 Å and none at 5.74 Å", "energy_meV_per_magnetic_atom": -9.6}, {"order": "spins opposed in none of the Cu–Cu pairs at 5.49 Å, all at 5.51 Å and all at 5.74 Å", "energy_meV_per_magnetic_atom": -7.6}, {"order": "parallel spins", "energy_meV_per_magnetic_atom": 0}]}, "ground_state": {"method": "r²SCAN", "program": "dft", "energy_above_hull_meV_per_atom": 31}, "notes_on_the_results": {"notes": ["By their coarse meshes of k-points, the list's energies can be several meV off.", "Spins are opposed in all of the Cu–Cu pairs at 5.49 Å and in half at 5.74 Å. The spins form alternating (1 1 −1) layers, 3.9 Å apart.", "This is the lowest state found from 13 collinear starts. The list's distances and energies, per Cu, are from rougher runs with fewer k-points, on the structure relaxed from parallel spins. With the two compared states relaxed and with the full k-points, this state lies 10.0 meV per Cu below parallel spins. The list leaves out further states, from −7.4 up.", "Without a U, the gap in r²SCAN of a compound with moments on an open d shell can be several times too narrow."]}}